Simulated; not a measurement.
{"material": "amorphous Al₀.₅Hf₀.₅O₁.₂₇N₀.₃₂ on GaN", "family": "amorphous insulators on GaN and silicon carbide", "design": {"channel": "GaN", "host": "Al", "guest": "Hf", "share": 0.5, "nitrogen": 0.2}, "what": "one periodic stack of amorphous Al₀.₅Hf₀.₅O₁.₂₇N₀.₃₂ and GaN(0001), with two interfaces", "formula": "Al23Ga120Hf23H18N137O64", "method": "Quenched from the melt with the learned potential PET-MAD, and partly relaxed in r²SCAN with the channel's inner planes held. The barriers use this stack's line-up, HSE06 edges for the channel, and dielectric-dependent PBE0 edges for the vibrating glass. The channel is two mirrored halves, whose backs are capped with hydrogen and face each other across a gap.", "check_against_measurements": {"summary": "Barriers for holes were compared with 18 photoemission values from three groups, mostly of simple oxides on GaN. A change of insulator within one group's values was 0.63 eV off, against 1.03 eV for predicting no change, but among the metal oxides alone it was hardly better than predicting no change. Barriers for electrons failed the same check (1.6 eV off, no better than no change), and oxynitrides, the interface's own dipole and the other properties are unchecked.", "properties": {"barrier for holes": {"bar": "missed, with an error in a change of 0.63 eV, where 0.5 was allowed and predicting no change gives 1.03", "least_change_taken_as_resolved": "0.65 eV"}}, "failed": {"barrier for electrons": "an error in a change of 1.63 eV, against a bar of 0.50 and 1.60 for predicting no change"}}, "known_limit": "Against 12 measured cases on GaN and SiC, ten of this method's conduction edges were within about 0.8 eV, as often high as low. MgO's was about 3 eV too low, and that of an oxide of Al and Ti 1.5 eV too high. So a change in the barrier for electrons between insulators was no better than predicting none.", "caveats": ["By our own rule, a cell is partly crystallised if its cations' strongest Bragg peak is over half a perfect crystal's. Glassy ones have 0.15 to 0.4 of it, and some lie between.", "The hybrid's gaps of these glasses can miss those of real films by about 2 eV either way. Silica's is 9.9 eV against a measured 8.9 (Afanas'ev and Stesmans, 2000), and MgO's barriers on GaN are 2.3 eV for holes and 0.1 for electrons, against a measured 1.2 and 2.8 (Supardan and colleagues, 2019)."], "against_photoemission": "This very pair wasn't compared. In the check's Al₂O₃ on GaN, the insulator's conduction edge over the channel's valence edge is 0.13 eV above the median of 3 series of measurements (whose values span 0.8 eV), and the barrier for holes is within 0.1 eV of the median of 2 series of measurements (whose values span 0.8 eV). In the check's Al₀.₆₄Ti₀.₃₆O₁.₆₈ on GaN, the insulator's conduction edge over the channel's valence edge is 1.55 eV above one group's measured value, and the barrier for holes is 0.66 eV above one group's measured value. In the check's HfO₂ on GaN, the barrier for holes is 0.31 eV above the median of 2 series of measurements (whose values span 1.3 eV). Nitrogen moves the valence edge, and this design may miss by another amount.", "quench_ps": 13.8, "partly_crystallised": false, "strongest_bragg_peak_of_the_cations": 0.269, "barriers_ev": {"electrons": 1.867, "holes": 0.494}, "r2scan_gap_at_one_k_point_ev": 1.37, "largest_force_left_ev_angstrom": 0.062, "structure_from_learned_potential": {"lattice_angstrom": [[9.567, 5.524, 0.0], [-9.567, 5.524, 0.0], [0.0, 0.0, 46.037]], "sites_fractional": [["Ga", 0.997, 0.5012, 0.6092], ["Ga", 0.1674, 0.8332, 0.6075], ["Ga", 0.005, 0.9999, 0.6062], ["Ga", 0.1622, 0.3255, 0.6097], ["Ga", 0.3292, 0.6622, 0.609], ["Ga", 0.3323, 0.1642, 0.6094], ["Ga", 0.4959, 0.4938, 0.6092], ["Ga", 0.6712, 0.8361, 0.6095], ["Ga", 0.5018, 1.0, 0.6084], ["Ga", 0.6626, 0.3331, 0.6098], ["Ga", 0.8335, 0.6689, 0.6094], ["Ga", 0.8323, 0.1689, 0.6119], ["N", 0.1646, 0.6641, 0.595], ["N", 0.3354, 0.9999, 0.595], ["N", 0.17, 0.1668, 0.5941], ["N", 0.3297, 0.496, 0.5957], ["N", 0.4998, 0.8298, 0.5966], ["N", 0.4967, 0.3298, 0.5949], ["N", 0.6632, 0.665, 0.5966], ["N", 0.836, 0.0036, 0.5955], ["N", 0.6662, 0.1675, 0.5954], ["N", 0.8307, 0.501, 0.5956], ["N", 0.0002, 0.83, 0.5942], ["N", 0.9988, 0.3337, 0.5967], ["Ga", 0.1662, 0.6659, 0.5527], ["Ga", 0.3339, 0.0006, 0.5527], ["Ga", 0.1679, 0.1673, 0.5523], ["Ga", 0.3327, 0.4991, 0.5532], ["Ga", 0.5001, 0.8328, 0.5533], ["Ga", 0.4997, 0.3326, 0.5529], ["Ga", 0.6662, 0.6664, 0.5534], ["Ga", 0.8334, 0.0012, 0.5531], ["Ga", 0.6673, 0.1672, 0.5533], ["Ga", 0.8329, 0.5001, 0.5532], ["Ga", 0.9998, 0.8323, 0.5522], ["Ga", 0.9995, 0.333, 0.5537], ["N", 0.0, 0.5, 0.5391], ["N", 0.1667, 0.8333, 0.5391], ["N", 0.0, 0.0, 0.5391], ["N", 0.1667, 0.3333, 0.5391], ["N", 0.3333, 0.6667, 0.5391], ["N", 0.3333, 0.1667, 0.5391], ["N", 0.5, 0.5, 0.5391], ["N", 0.6667, 0.8333, 0.5391], ["N", 0.5, 0.0, 0.5391], ["N", 0.6667, 0.3333, 0.5391], ["N", 0.8333, 0.6667, 0.5391], ["N", 0.8333, 0.1667, 0.5391], ["Ga", 0.0, 0.5, 0.4966], ["Ga", 0.1667, 0.8333, 0.4966], ["Ga", 0.0, 0.0, 0.4966], ["Ga", 0.1667, 0.3333, 0.4966], ["Ga", 0.3333, 0.6667, 0.4966], ["Ga", 0.3333, 0.1667, 0.4966], ["Ga", 0.5, 0.5, 0.4966], ["Ga", 0.6667, 0.8333, 0.4966], ["Ga", 0.5, 0.0, 0.4966], ["Ga", 0.6667, 0.3333, 0.4966], ["Ga", 0.8333, 0.6667, 0.4966], ["Ga", 0.8333, 0.1667, 0.4966], ["N", 0.1667, 0.6667, 0.4827], ["N", 0.3333, 1.0, 0.4827], ["N", 0.1667, 0.1667, 0.4827], ["N", 0.3333, 0.5, 0.4827], ["N", 0.5, 0.8333, 0.4827], ["N", 0.5, 0.3333, 0.4827], ["N", 0.6667, 0.6667, 0.4827], ["N", 0.8333, 1.0, 0.4827], ["N", 0.6667, 0.1667, 0.4827], ["N", 0.8333, 0.5, 0.4827], ["N", 0.0, 0.8333, 0.4827], ["N", 1.0, 0.3333, 0.4827], ["Ga", 0.1667, 0.6667, 0.4402], ["Ga", 0.3333, 1.0, 0.4402], ["Ga", 0.1667, 0.1667, 0.4402], ["Ga", 0.3333, 0.5, 0.4402], ["Ga", 0.5, 0.8333, 0.4402], ["Ga", 0.5, 0.3333, 0.4402], ["Ga", 0.6667, 0.6667, 0.4402], ["Ga", 0.8333, 1.0, 0.4402], ["Ga", 0.6667, 0.1667, 0.4402], ["Ga", 0.8333, 0.5, 0.4402], ["Ga", 0.0, 0.8333, 0.4402], ["Ga", 1.0, 0.3333, 0.4402], ["N", 0.0, 0.5, 0.4263], ["N", 0.1667, 0.8333, 0.4263], ["N", 0.0, 0.0, 0.4263], ["N", 0.1667, 0.3333, 0.4263], ["N", 0.3333, 0.6667, 0.4263], ["N", 0.3333, 0.1667, 0.4263], ["N", 0.5, 0.5, 0.4263], ["N", 0.6667, 0.8333, 0.4263], ["N", 0.5, 0.0, 0.4263], ["N", 0.6667, 0.3333, 0.4263], ["N", 0.8333, 0.6667, 0.4263], ["N", 0.8333, 0.1667, 0.4263], ["Ga", 0.0, 0.5, 0.3838], ["Ga", 0.1667, 0.8333, 0.3838], ["Ga", 0.0, 0.0, 0.3838], ["Ga", 0.1667, 0.3333, 0.3838], ["Ga", 0.3333, 0.6667, 0.3838], ["Ga", 0.3333, 0.1667, 0.3838], ["Ga", 0.5, 0.5, 0.3838], ["Ga", 0.6667, 0.8333, 0.3838], ["Ga", 0.5, 0.0, 0.3838], ["Ga", 0.6667, 0.3333, 0.3838], ["Ga", 0.8333, 0.6667, 0.3838], ["Ga", 0.8333, 0.1667, 0.3838], ["N", 0.1667, 0.6667, 0.3699], ["N", 0.3333, 1.0, 0.3699], ["N", 0.1667, 0.1667, 0.3699], ["N", 0.3333, 0.5, 0.3699], ["N", 0.5, 0.8333, 0.3699], ["N", 0.5, 0.3333, 0.3699], ["N", 0.6667, 0.6667, 0.3699], ["N", 0.8333, 1.0, 0.3699], ["N", 0.6667, 0.1667, 0.3699], ["N", 0.8333, 0.5, 0.3699], ["N", 0.0, 0.8333, 0.3699], ["N", 1.0, 0.3333, 0.3699], ["H", 0.3333, 1.0, 0.3477], ["H", 0.1667, 0.1667, 0.3477], ["H", 0.3333, 0.5, 0.3477], ["H", 0.5, 0.8333, 0.3477], ["H", 0.6667, 0.6667, 0.3477], ["H", 0.6667, 0.1667, 0.3477], ["H", 0.8333, 0.5, 0.3477], ["H", 0.0, 0.8333, 0.3477], ["H", 1.0, 0.3333, 0.3477], ["Ga", 0.017, 0.5053, 0.9976], ["Ga", 0.1729, 0.8353, 0.9977], ["Ga", 0.0053, 0.0036, 0.0002], ["Ga", 0.1707, 0.3286, 0.0003], ["Ga", 0.3431, 0.6761, 0.0001], ["Ga", 0.3376, 0.1722, 0.0016], ["Ga", 0.5049, 0.5097, 0.9999], ["Ga", 0.678, 0.8466, 0.0009], ["Ga", 0.5065, 0.0075, 0.0023], ["Ga", 0.6733, 0.3435, 0.0008], ["Ga", 0.8398, 0.6718, 0.0068], ["Ga", 0.8437, 0.1792, 0.0004], ["N", 0.1744, 0.6718, 0.0137], ["N", 0.3365, 0.003, 0.0143], ["N", 0.1702, 0.1665, 0.0155], ["N", 0.3362, 0.5031, 0.0128], ["N", 0.5077, 0.8414, 0.0149], ["N", 0.5065, 0.3436, 0.0138], ["N", 0.6727, 0.6724, 0.0146], ["N", 0.8432, 0.0119, 0.0142], ["N", 0.6739, 0.1767, 0.0144], ["N", 0.8469, 0.5063, 0.0127], ["N", 0.0073, 0.837, 0.014], ["N", 0.0109, 0.3414, 0.0144], ["Ga", 0.1675, 0.6674, 0.0559], ["Ga", 0.3331, 0.9998, 0.0564], ["Ga", 0.1669, 0.1668, 0.057], ["Ga", 0.3331, 0.5002, 0.056], ["Ga", 0.5004, 0.8341, 0.0569], ["Ga", 0.5005, 0.3345, 0.0564], ["Ga", 0.6659, 0.6671, 0.0573], ["Ga", 0.8349, 0.0021, 0.0564], ["Ga", 0.6678, 0.1676, 0.0567], ["Ga", 0.8359, 0.4993, 0.0567], ["Ga", 0.0033, 0.8358, 0.0569], ["Ga", 0.0016, 0.3346, 0.0564], ["N", 0.0, 0.5, 0.0703], ["N", 0.1667, 0.8333, 0.0703], ["N", 0.0, 0.0, 0.0703], ["N", 0.1667, 0.3333, 0.0703], ["N", 0.3333, 0.6667, 0.0703], ["N", 0.3333, 0.1667, 0.0703], ["N", 0.5, 0.5, 0.0703], ["N", 0.6667, 0.8333, 0.0703], ["N", 0.5, 0.0, 0.0703], ["N", 0.6667, 0.3333, 0.0703], ["N", 0.8333, 0.6667, 0.0703], ["N", 0.8333, 0.1667, 0.0703], ["Ga", 0.0, 0.5, 0.1128], ["Ga", 0.1667, 0.8333, 0.1128], ["Ga", 0.0, 0.0, 0.1128], ["Ga", 0.1667, 0.3333, 0.1128], ["Ga", 0.3333, 0.6667, 0.1128], ["Ga", 0.3333, 0.1667, 0.1128], ["Ga", 0.5, 0.5, 0.1128], ["Ga", 0.6667, 0.8333, 0.1128], ["Ga", 0.5, 0.0, 0.1128], ["Ga", 0.6667, 0.3333, 0.1128], ["Ga", 0.8333, 0.6667, 0.1128], ["Ga", 0.8333, 0.1667, 0.1128], ["N", 0.1667, 0.6667, 0.1267], ["N", 0.3333, 1.0, 0.1267], ["N", 0.1667, 0.1667, 0.1267], ["N", 0.3333, 0.5, 0.1267], ["N", 0.5, 0.8333, 0.1267], ["N", 0.5, 0.3333, 0.1267], ["N", 0.6667, 0.6667, 0.1267], ["N", 0.8333, 1.0, 0.1267], ["N", 0.6667, 0.1667, 0.1267], ["N", 0.8333, 0.5, 0.1267], ["N", 0.0, 0.8333, 0.1267], ["N", 1.0, 0.3333, 0.1267], ["Ga", 0.1667, 0.6667, 0.1692], ["Ga", 0.3333, 1.0, 0.1692], ["Ga", 0.1667, 0.1667, 0.1692], ["Ga", 0.3333, 0.5, 0.1692], ["Ga", 0.5, 0.8333, 0.1692], ["Ga", 0.5, 0.3333, 0.1692], ["Ga", 0.6667, 0.6667, 0.1692], ["Ga", 0.8333, 1.0, 0.1692], ["Ga", 0.6667, 0.1667, 0.1692], ["Ga", 0.8333, 0.5, 0.1692], ["Ga", 0.0, 0.8333, 0.1692], ["Ga", 1.0, 0.3333, 0.1692], ["N", 0.0, 0.5, 0.1831], ["N", 0.1667, 0.8333, 0.1831], ["N", 0.0, 0.0, 0.1831], ["N", 0.1667, 0.3333, 0.1831], ["N", 0.3333, 0.6667, 0.1831], ["N", 0.3333, 0.1667, 0.1831], ["N", 0.5, 0.5, 0.1831], ["N", 0.6667, 0.8333, 0.1831], ["N", 0.5, 0.0, 0.1831], ["N", 0.6667, 0.3333, 0.1831], ["N", 0.8333, 0.6667, 0.1831], ["N", 0.8333, 0.1667, 0.1831], ["Ga", 0.0, 0.5, 0.2257], ["Ga", 0.1667, 0.8333, 0.2257], ["Ga", 0.0, 0.0, 0.2257], ["Ga", 0.1667, 0.3333, 0.2257], ["Ga", 0.3333, 0.6667, 0.2257], ["Ga", 0.3333, 0.1667, 0.2257], ["Ga", 0.5, 0.5, 0.2257], ["Ga", 0.6667, 0.8333, 0.2257], ["Ga", 0.5, 0.0, 0.2257], ["Ga", 0.6667, 0.3333, 0.2257], ["Ga", 0.8333, 0.6667, 0.2257], ["Ga", 0.8333, 0.1667, 0.2257], ["N", 0.1667, 0.6667, 0.2396], ["N", 0.3333, 1.0, 0.2396], ["N", 0.1667, 0.1667, 0.2396], ["N", 0.3333, 0.5, 0.2396], ["N", 0.5, 0.8333, 0.2396], ["N", 0.5, 0.3333, 0.2396], ["N", 0.6667, 0.6667, 0.2396], ["N", 0.8333, 1.0, 0.2396], ["N", 0.6667, 0.1667, 0.2396], ["N", 0.8333, 0.5, 0.2396], ["N", 0.0, 0.8333, 0.2396], ["N", 1.0, 0.3333, 0.2396], ["H", 0.3333, 1.0, 0.2617], ["H", 0.1667, 0.1667, 0.2617], ["H", 0.3333, 0.5, 0.2617], ["H", 0.5, 0.8333, 0.2617], ["H", 0.6667, 0.6667, 0.2617], ["H", 0.6667, 0.1667, 0.2617], ["H", 0.8333, 0.5, 0.2617], ["H", 0.0, 0.8333, 0.2617], ["H", 1.0, 0.3333, 0.2617], ["O", 0.796, 0.8643, 0.81], ["Hf", 0.332, 0.015, 0.9407], ["Hf", 0.5089, 0.3356, 0.6796], ["Hf", 0.9446, 0.0966, 0.7758], ["Al", 0.0918, 0.8286, 0.8395], ["O", 0.277, 0.1276, 0.7463], ["O", 0.0049, 0.6478, 0.7015], ["N", 0.8242, 0.8054, 0.702], ["N", 0.3044, 0.3016, 0.6967], ["O", 0.1527, 0.9904, 0.699], ["N", 0.3636, 0.6069, 0.8658], ["O", 0.4474, 0.6024, 0.8068], ["O", 0.6977, 0.7502, 0.8654], ["Al", 0.2993, 0.4435, 0.8879], ["Al", 0.8708, 0.1234, 0.893], ["O", 0.1811, 0.6265, 0.7507], ["Al", 0.1601, 0.1287, 0.6714], ["O", 0.0161, 0.2444, 0.9131], ["Hf", 0.897, 0.9263, 0.8546], ["Hf", 0.8152, 0.3464, 0.6705], ["N", 0.4259, 0.1752, 0.8557], ["Hf", 0.085, 0.1081, 0.93], ["N", 0.6572, 0.3524, 0.6505], ["O", 0.073, 0.5139, 0.958], ["O", 0.4466, 0.131, 0.696], ["O", 0.1304, 0.4631, 0.6939], ["O", 0.2396, 0.087, 0.9098], ["Al", 0.5368, 0.716, 0.9459], ["O", 0.4283, 0.3355, 0.809], ["N", 0.4623, 0.7677, 0.7523], ["Al", 0.5478, 0.9411, 0.9007], ["Al", 0.0414, 0.2878, 0.8342], ["Al", 0.3172, 0.5909, 0.7395], ["O", 0.5186, 0.0502, 0.9621], ["O", 0.7069, 0.8796, 0.6502], ["Hf", 0.17, 0.6757, 0.674], ["N", 0.8059, 0.1758, 0.6526], ["N", 0.3021, 0.0015, 0.8057], ["N", 0.9783, 0.0757, 0.6914], ["Al", 0.204, 0.6359, 0.8615], ["Hf", 0.5988, 0.8211, 0.7872], ["O", 0.0051, 0.9822, 0.961], ["Al", 0.9901, 0.9528, 0.7172], ["N", 0.1922, 0.8298, 0.9574], ["O", 0.7225, 0.4137, 0.705], ["O", 0.8528, 0.2359, 0.9622], ["Al", 0.0874, 0.378, 0.9398], ["Hf", 0.84, 0.7338, 0.7815], ["Al", 0.7625, 0.631, 0.8757], ["N", 0.2225, 0.3261, 0.852], ["O", 0.4108, 0.3794, 0.9016], ["O", 0.6367, 0.9414, 0.7028], ["O", 0.6826, 0.3763, 0.9604], ["Hf", 0.6113, 0.7351, 0.7175], ["N", 0.7203, 0.0323, 0.7707], ["O", 0.3788, 0.6985, 0.9603], ["O", 0.2048, 0.8362, 0.6469], ["Hf", 0.1567, 0.9947, 0.7783], ["Hf", 0.4482, 0.0083, 0.8347], ["O", 0.7219, 0.5897, 0.9126], ["O", 0.9169, 0.1345, 0.8552], ["Al", 0.3005, 0.0044, 0.7206], ["O", 0.1042, 0.9922, 0.8509], ["O", 0.9263, 0.7505, 0.86], ["O", 0.9259, 0.2461, 0.8033], ["O", 0.1602, 0.2916, 0.6498], ["Hf", 0.5972, 0.3405, 0.8295], ["O", 0.2977, 0.8574, 0.6962], ["Al", 0.354, 0.992, 0.6664], ["Hf", 0.0015, 0.2548, 0.705], ["Hf", 0.2596, 0.1767, 0.8319], ["Al", 0.8716, 0.9085, 0.666], ["O", 0.4573, 0.8659, 0.8053], ["O", 0.38, 0.8978, 0.9131], ["O", 0.1328, 0.4884, 0.834], ["O", 0.983, 0.5171, 0.6507], ["O", 0.8386, 0.7139, 0.6487], ["O", 0.1388, 0.2789, 0.9611], ["Hf", 0.308, 0.4639, 0.6725], ["Hf", 0.6829, 0.198, 0.9407], ["O", 0.029, 0.994, 0.6453], ["Hf", 0.5139, 0.4985, 0.7799], ["O", 0.1277, 0.6329, 0.8947], ["O", 0.1676, 0.8481, 0.7483], ["O", 0.6035, 0.5574, 0.6969], ["O", 0.5268, 0.2306, 0.9174], ["Al", 0.3431, 0.3021, 0.7351], ["O", 0.8721, 0.5903, 0.7526], ["N", 0.6322, 0.1809, 0.8206], ["O", 0.0209, 0.7973, 0.8034], ["O", 0.7197, 0.2742, 0.7605], ["O", 0.2386, 0.4912, 0.9191], ["O", 0.296, 0.6274, 0.6492], ["O", 0.6943, 0.5242, 0.7987], ["O", 0.4423, 0.0093, 0.7455], ["Al", 0.31, 0.5059, 0.8324], ["O", 0.6898, 0.4665, 0.8608], ["O", 0.9235, 0.9916, 0.8981], ["O", 0.3227, 0.137, 0.6506], ["N", 0.709, 0.1023, 0.9065], ["O", 0.5317, 0.3787, 0.7465], ["O", 0.6807, 0.8459, 0.9625], ["O", 0.3346, 0.445, 0.7533], ["Al", 0.0489, 0.6663, 0.7389], ["O", 0.0347, 0.2365, 0.7454], ["Hf", 0.3366, 0.8384, 0.7698], ["Al", 0.7128, 0.4156, 0.7443], ["Al", 0.5382, 0.7468, 0.8717], ["Hf", 0.2237, 0.6897, 0.932], ["O", 0.536, 0.9051, 0.8628], ["Al", 0.6619, 0.0034, 0.6652], ["Hf", 0.8084, 0.6273, 0.6872], ["O", 0.5211, 0.5473, 0.9587], ["O", 0.5445, 0.7784, 0.9101], ["O", 0.4018, 0.617, 0.705], ["O", 0.2255, 0.7912, 0.846], ["O", 0.4603, 0.4555, 0.6488], ["O", 0.8097, 0.2316, 0.7094], ["Al", 0.3986, 0.2149, 0.8919], ["Al", 0.7517, 0.1973, 0.7925], ["N", 0.1111, 0.1327, 0.8003], ["Hf", 0.5761, 0.4355, 0.9324], ["Hf", 0.6443, 0.0785, 0.7345], ["O", 0.5032, 0.9894, 0.6499], ["N", 0.9563, 0.9259, 0.7568], ["O", 0.3324, 0.1746, 0.9624], ["N", 0.6531, 0.6939, 0.7598]]}, "structure_after_r2scan": {"lattice_angstrom": [[9.567, 5.524, 0.0], [-9.567, 5.524, 0.0], [0.0, 0.0, 46.037]], "sites_fractional": [["Ga", 0.9949, 0.4995, 0.6088], ["Ga", 0.165, 0.8304, 0.6076], ["Ga", 0.0026, 0.9981, 0.6064], ["Ga", 0.1597, 0.3229, 0.6097], ["Ga", 0.3266, 0.6594, 0.6092], ["Ga", 0.3298, 0.1613, 0.6096], ["Ga", 0.4927, 0.491, 0.6095], ["Ga", 0.6685, 0.8343, 0.6093], ["Ga", 0.4994, 0.998, 0.6088], ["Ga", 0.6607, 0.3323, 0.6103], ["Ga", 0.8312, 0.6671, 0.6096], ["Ga", 0.8298, 0.1677, 0.6122], ["N", 0.1631, 0.6622, 0.5947], ["N", 0.3334, 0.9976, 0.595], ["N", 0.1681, 0.1645, 0.5942], ["N", 0.3273, 0.4936, 0.5957], ["N", 0.4973, 0.8281, 0.5965], ["N", 0.4944, 0.3278, 0.5951], ["N", 0.6606, 0.6629, 0.5966], ["N", 0.834, 0.0023, 0.5955], ["N", 0.6637, 0.166, 0.5955], ["N", 0.8286, 0.4998, 0.5955], ["N", 0.9981, 0.8279, 0.5942], ["N", 0.9967, 0.3318, 0.5966], ["Ga", 0.1661, 0.6657, 0.5528], ["Ga", 0.3339, 0.0005, 0.5529], ["Ga", 0.1678, 0.1672, 0.5525], ["Ga", 0.3324, 0.4989, 0.5534], ["Ga", 0.4996, 0.8326, 0.5535], ["Ga", 0.4995, 0.3323, 0.5532], ["Ga", 0.6657, 0.666, 0.5536], ["Ga", 0.8333, 0.0014, 0.5533], ["Ga", 0.6668, 0.1672, 0.5535], ["Ga", 0.8325, 0.5, 0.5533], ["Ga", 0.9996, 0.8321, 0.5524], ["Ga", 0.9993, 0.3327, 0.5538], ["N", 0.0, 0.5, 0.5391], ["N", 0.1667, 0.8333, 0.5391], ["N", 0.0, 0.0, 0.5391], ["N", 0.1667, 0.3333, 0.5391], ["N", 0.3333, 0.6667, 0.5391], ["N", 0.3333, 0.1667, 0.5391], ["N", 0.5, 0.5, 0.5391], ["N", 0.6667, 0.8333, 0.5391], ["N", 0.5, 0.0, 0.5391], ["N", 0.6667, 0.3333, 0.5391], ["N", 0.8333, 0.6667, 0.5391], ["N", 0.8333, 0.1667, 0.5391], ["Ga", 0.0, 0.5, 0.4966], ["Ga", 0.1667, 0.8333, 0.4966], ["Ga", 0.0, 0.0, 0.4966], ["Ga", 0.1667, 0.3333, 0.4966], ["Ga", 0.3333, 0.6667, 0.4966], ["Ga", 0.3333, 0.1667, 0.4966], ["Ga", 0.5, 0.5, 0.4966], ["Ga", 0.6667, 0.8333, 0.4966], ["Ga", 0.5, 0.0, 0.4966], ["Ga", 0.6667, 0.3333, 0.4966], ["Ga", 0.8333, 0.6667, 0.4966], ["Ga", 0.8333, 0.1667, 0.4966], ["N", 0.1667, 0.6667, 0.4827], ["N", 0.3333, 1.0, 0.4827], ["N", 0.1667, 0.1667, 0.4827], ["N", 0.3333, 0.5, 0.4827], ["N", 0.5, 0.8333, 0.4827], ["N", 0.5, 0.3333, 0.4827], ["N", 0.6667, 0.6667, 0.4827], ["N", 0.8333, 1.0, 0.4827], ["N", 0.6667, 0.1667, 0.4827], ["N", 0.8333, 0.5, 0.4827], ["N", 0.0, 0.8333, 0.4827], ["N", 1.0, 0.3333, 0.4827], ["Ga", 0.1667, 0.6667, 0.4402], ["Ga", 0.3333, 1.0, 0.4402], ["Ga", 0.1667, 0.1667, 0.4402], ["Ga", 0.3333, 0.5, 0.4402], ["Ga", 0.5, 0.8333, 0.4402], ["Ga", 0.5, 0.3333, 0.4402], ["Ga", 0.6667, 0.6667, 0.4402], ["Ga", 0.8333, 1.0, 0.4402], ["Ga", 0.6667, 0.1667, 0.4402], ["Ga", 0.8333, 0.5, 0.4402], ["Ga", 0.0, 0.8333, 0.4402], ["Ga", 1.0, 0.3333, 0.4402], ["N", 0.0, 0.5, 0.4263], ["N", 0.1667, 0.8333, 0.4263], ["N", 0.0, 0.0, 0.4263], ["N", 0.1667, 0.3333, 0.4263], ["N", 0.3333, 0.6667, 0.4263], ["N", 0.3333, 0.1667, 0.4263], ["N", 0.5, 0.5, 0.4263], ["N", 0.6667, 0.8333, 0.4263], ["N", 0.5, 0.0, 0.4263], ["N", 0.6667, 0.3333, 0.4263], ["N", 0.8333, 0.6667, 0.4263], ["N", 0.8333, 0.1667, 0.4263], ["Ga", 0.0, 0.5, 0.3838], ["Ga", 0.1667, 0.8333, 0.3838], ["Ga", 0.0, 0.0, 0.3838], ["Ga", 0.1667, 0.3333, 0.3838], ["Ga", 0.3333, 0.6667, 0.3838], ["Ga", 0.3333, 0.1667, 0.3838], ["Ga", 0.5, 0.5, 0.3838], ["Ga", 0.6667, 0.8333, 0.3838], ["Ga", 0.5, 0.0, 0.3838], ["Ga", 0.6667, 0.3333, 0.3838], ["Ga", 0.8333, 0.6667, 0.3838], ["Ga", 0.8333, 0.1667, 0.3838], ["N", 0.1667, 0.6667, 0.3699], ["N", 0.3333, 1.0, 0.3699], ["N", 0.1667, 0.1667, 0.3699], ["N", 0.3333, 0.5, 0.3699], ["N", 0.5, 0.8333, 0.3699], ["N", 0.5, 0.3333, 0.3699], ["N", 0.6667, 0.6667, 0.3699], ["N", 0.8333, 1.0, 0.3699], ["N", 0.6667, 0.1667, 0.3699], ["N", 0.8333, 0.5, 0.3699], ["N", 0.0, 0.8333, 0.3699], ["N", 1.0, 0.3333, 0.3699], ["H", 0.3333, 1.0, 0.3477], ["H", 0.1667, 0.1667, 0.3477], ["H", 0.3333, 0.5, 0.3477], ["H", 0.5, 0.8333, 0.3477], ["H", 0.6667, 0.6667, 0.3477], ["H", 0.6667, 0.1667, 0.3477], ["H", 0.8333, 0.5, 0.3477], ["H", 0.0, 0.8333, 0.3477], ["H", 1.0, 0.3333, 0.3477], ["Ga", 0.011, 0.5027, 0.9984], ["Ga", 0.1672, 0.8307, 0.9982], ["Ga", 0.0021, 0.0009, 0.9997], ["Ga", 0.1647, 0.3239, 0.9994], ["Ga", 0.3371, 0.6712, 0.0001], ["Ga", 0.3362, 0.1707, 0.0012], ["Ga", 0.5, 0.5062, 0.0002], ["Ga", 0.6732, 0.8427, 0.0001], ["Ga", 0.5016, 0.0033, 0.0018], ["Ga", 0.6683, 0.3408, 0.0], ["Ga", 0.8364, 0.6702, 0.0064], ["Ga", 0.8396, 0.1776, 0.9991], ["N", 0.1703, 0.6681, 0.0142], ["N", 0.3333, 0.0007, 0.0143], ["N", 0.1679, 0.1639, 0.0151], ["N", 0.3305, 0.4983, 0.013], ["N", 0.5033, 0.8377, 0.0147], ["N", 0.5038, 0.3418, 0.0141], ["N", 0.669, 0.6701, 0.0144], ["N", 0.839, 0.0096, 0.0134], ["N", 0.6701, 0.1738, 0.0137], ["N", 0.8414, 0.5036, 0.0127], ["N", 0.0033, 0.8349, 0.0145], ["N", 0.0056, 0.3373, 0.0143], ["Ga", 0.1672, 0.667, 0.0561], ["Ga", 0.3329, 0.9997, 0.0562], ["Ga", 0.1667, 0.1666, 0.0566], ["Ga", 0.3318, 0.4992, 0.0558], ["Ga", 0.5, 0.8338, 0.0566], ["Ga", 0.5002, 0.3343, 0.0564], ["Ga", 0.6655, 0.667, 0.0571], ["Ga", 0.8344, 0.0021, 0.0559], ["Ga", 0.6675, 0.1673, 0.0562], ["Ga", 0.835, 0.499, 0.0565], ["Ga", 0.0026, 0.8354, 0.0569], ["Ga", 0.001, 0.3338, 0.0561], ["N", 0.0, 0.5, 0.0703], ["N", 0.1667, 0.8333, 0.0703], ["N", 0.0, 0.0, 0.0703], ["N", 0.1667, 0.3333, 0.0703], ["N", 0.3333, 0.6667, 0.0703], ["N", 0.3333, 0.1667, 0.0703], ["N", 0.5, 0.5, 0.0703], ["N", 0.6667, 0.8333, 0.0703], ["N", 0.5, 0.0, 0.0703], ["N", 0.6667, 0.3333, 0.0703], ["N", 0.8333, 0.6667, 0.0703], ["N", 0.8333, 0.1667, 0.0703], ["Ga", 0.0, 0.5, 0.1128], ["Ga", 0.1667, 0.8333, 0.1128], ["Ga", 0.0, 0.0, 0.1128], ["Ga", 0.1667, 0.3333, 0.1128], ["Ga", 0.3333, 0.6667, 0.1128], ["Ga", 0.3333, 0.1667, 0.1128], ["Ga", 0.5, 0.5, 0.1128], ["Ga", 0.6667, 0.8333, 0.1128], ["Ga", 0.5, 0.0, 0.1128], ["Ga", 0.6667, 0.3333, 0.1128], ["Ga", 0.8333, 0.6667, 0.1128], ["Ga", 0.8333, 0.1667, 0.1128], ["N", 0.1667, 0.6667, 0.1267], ["N", 0.3333, 1.0, 0.1267], ["N", 0.1667, 0.1667, 0.1267], ["N", 0.3333, 0.5, 0.1267], ["N", 0.5, 0.8333, 0.1267], ["N", 0.5, 0.3333, 0.1267], ["N", 0.6667, 0.6667, 0.1267], ["N", 0.8333, 1.0, 0.1267], ["N", 0.6667, 0.1667, 0.1267], ["N", 0.8333, 0.5, 0.1267], ["N", 0.0, 0.8333, 0.1267], ["N", 1.0, 0.3333, 0.1267], ["Ga", 0.1667, 0.6667, 0.1692], ["Ga", 0.3333, 1.0, 0.1692], ["Ga", 0.1667, 0.1667, 0.1692], ["Ga", 0.3333, 0.5, 0.1692], ["Ga", 0.5, 0.8333, 0.1692], ["Ga", 0.5, 0.3333, 0.1692], ["Ga", 0.6667, 0.6667, 0.1692], ["Ga", 0.8333, 1.0, 0.1692], ["Ga", 0.6667, 0.1667, 0.1692], ["Ga", 0.8333, 0.5, 0.1692], ["Ga", 0.0, 0.8333, 0.1692], ["Ga", 1.0, 0.3333, 0.1692], ["N", 0.0, 0.5, 0.1831], ["N", 0.1667, 0.8333, 0.1831], ["N", 0.0, 0.0, 0.1831], ["N", 0.1667, 0.3333, 0.1831], ["N", 0.3333, 0.6667, 0.1831], ["N", 0.3333, 0.1667, 0.1831], ["N", 0.5, 0.5, 0.1831], ["N", 0.6667, 0.8333, 0.1831], ["N", 0.5, 0.0, 0.1831], ["N", 0.6667, 0.3333, 0.1831], ["N", 0.8333, 0.6667, 0.1831], ["N", 0.8333, 0.1667, 0.1831], ["Ga", 0.0, 0.5, 0.2257], ["Ga", 0.1667, 0.8333, 0.2257], ["Ga", 0.0, 0.0, 0.2257], ["Ga", 0.1667, 0.3333, 0.2257], ["Ga", 0.3333, 0.6667, 0.2257], ["Ga", 0.3333, 0.1667, 0.2257], ["Ga", 0.5, 0.5, 0.2257], ["Ga", 0.6667, 0.8333, 0.2257], ["Ga", 0.5, 0.0, 0.2257], ["Ga", 0.6667, 0.3333, 0.2257], ["Ga", 0.8333, 0.6667, 0.2257], ["Ga", 0.8333, 0.1667, 0.2257], ["N", 0.1667, 0.6667, 0.2396], ["N", 0.3333, 1.0, 0.2396], ["N", 0.1667, 0.1667, 0.2396], ["N", 0.3333, 0.5, 0.2396], ["N", 0.5, 0.8333, 0.2396], ["N", 0.5, 0.3333, 0.2396], ["N", 0.6667, 0.6667, 0.2396], ["N", 0.8333, 1.0, 0.2396], ["N", 0.6667, 0.1667, 0.2396], ["N", 0.8333, 0.5, 0.2396], ["N", 0.0, 0.8333, 0.2396], ["N", 1.0, 0.3333, 0.2396], ["H", 0.3333, 1.0, 0.2617], ["H", 0.1667, 0.1667, 0.2617], ["H", 0.3333, 0.5, 0.2617], ["H", 0.5, 0.8333, 0.2617], ["H", 0.6667, 0.6667, 0.2617], ["H", 0.6667, 0.1667, 0.2617], ["H", 0.8333, 0.5, 0.2617], ["H", 0.0, 0.8333, 0.2617], ["H", 1.0, 0.3333, 0.2617], ["O", 0.7796, 0.8527, 0.8102], ["Hf", 0.3158, 0.0025, 0.941], ["Hf", 0.4989, 0.3243, 0.6802], ["Hf", 0.9283, 0.0842, 0.7756], ["Al", 0.0618, 0.8065, 0.8401], ["O", 0.2602, 0.1138, 0.746], ["O", 0.9891, 0.6303, 0.7009], ["N", 0.8098, 0.7937, 0.702], ["N", 0.2928, 0.2886, 0.6962], ["O", 0.14, 0.9801, 0.6987], ["N", 0.3324, 0.588, 0.867], ["O", 0.4167, 0.5779, 0.8076], ["O", 0.6678, 0.7263, 0.8645], ["Al", 0.2669, 0.4235, 0.889], ["Al", 0.846, 0.1036, 0.8927], ["O", 0.1645, 0.6133, 0.7505], ["Al", 0.1511, 0.1198, 0.6717], ["O", 0.9917, 0.2266, 0.9125], ["Hf", 0.8679, 0.9041, 0.8533], ["Hf", 0.8126, 0.3461, 0.6714], ["N", 0.3964, 0.1532, 0.8547], ["Hf", 0.0563, 0.0866, 0.9282], ["N", 0.6553, 0.3537, 0.6509], ["O", 0.0555, 0.5039, 0.959], ["O", 0.436, 0.1192, 0.6962], ["O", 0.1144, 0.4505, 0.6924], ["O", 0.2173, 0.0699, 0.9105], ["Al", 0.5223, 0.7032, 0.9459], ["O", 0.4029, 0.3159, 0.8091], ["N", 0.4473, 0.7555, 0.7525], ["Al", 0.5247, 0.923, 0.9008], ["Al", 0.0111, 0.2747, 0.8355], ["Al", 0.3025, 0.5797, 0.7402], ["O", 0.5084, 0.0382, 0.9616], ["O", 0.7028, 0.8777, 0.6497], ["Hf", 0.1611, 0.6648, 0.6742], ["N", 0.801, 0.175, 0.6529], ["N", 0.2876, 0.9702, 0.802], ["N", 0.9647, 0.0637, 0.6908], ["Al", 0.1752, 0.6198, 0.8628], ["Hf", 0.5826, 0.8119, 0.7869], ["O", 0.9976, 0.9694, 0.961], ["Al", 0.9765, 0.9423, 0.7171], ["N", 0.1786, 0.8189, 0.9581], ["O", 0.7051, 0.4011, 0.7057], ["O", 0.8464, 0.2345, 0.9603], ["Al", 0.0511, 0.3542, 0.9412], ["Hf", 0.8221, 0.7182, 0.7805], ["Al", 0.7326, 0.6085, 0.8754], ["N", 0.1906, 0.3094, 0.8524], ["O", 0.3791, 0.3566, 0.9017], ["O", 0.6248, 0.9315, 0.7028], ["O", 0.6671, 0.3659, 0.9598], ["Hf", 0.5955, 0.7231, 0.718], ["N", 0.7024, 0.0192, 0.7703], ["O", 0.3648, 0.6864, 0.9603], ["O", 0.2, 0.8281, 0.6466], ["Hf", 0.1394, 0.9787, 0.778], ["Hf", 0.4235, 0.9865, 0.8341], ["O", 0.6842, 0.5637, 0.912], ["O", 0.8889, 0.115, 0.855], ["Al", 0.2854, 0.9913, 0.7206], ["O", 0.0759, 0.9726, 0.8492], ["O", 0.8983, 0.7306, 0.8606], ["O", 0.9052, 0.2312, 0.8035], ["O", 0.1519, 0.2836, 0.6493], ["Hf", 0.5727, 0.32, 0.8289], ["O", 0.2857, 0.8467, 0.6961], ["Al", 0.3463, 0.9821, 0.6666], ["Hf", 0.9863, 0.2416, 0.7043], ["Hf", 0.2331, 0.1677, 0.8324], ["Al", 0.8634, 0.8962, 0.6656], ["O", 0.4389, 0.8442, 0.8061], ["O", 0.3587, 0.8838, 0.9135], ["O", 0.1009, 0.4723, 0.8358], ["O", 0.9774, 0.5132, 0.6495], ["O", 0.8308, 0.7094, 0.6489], ["O", 0.1156, 0.2608, 0.9612], ["Hf", 0.2987, 0.454, 0.6727], ["Hf", 0.6659, 0.1877, 0.9396], ["O", 0.0227, 0.9869, 0.6452], ["Hf", 0.4912, 0.4829, 0.7806], ["O", 0.1002, 0.6177, 0.8961], ["O", 0.1491, 0.8338, 0.7472], ["O", 0.5884, 0.5474, 0.6969], ["O", 0.5083, 0.2141, 0.9159], ["Al", 0.3267, 0.2887, 0.7351], ["O", 0.855, 0.5787, 0.7518], ["N", 0.6078, 0.1607, 0.8202], ["O", 0.999, 0.7795, 0.8037], ["O", 0.7017, 0.2609, 0.7604], ["O", 0.206, 0.471, 0.9202], ["O", 0.289, 0.619, 0.6489], ["O", 0.6719, 0.5011, 0.7975], ["O", 0.4253, 0.9945, 0.7449], ["Al", 0.2801, 0.4903, 0.8331], ["O", 0.6683, 0.4457, 0.8601], ["O", 0.8975, 0.9717, 0.898], ["O", 0.3179, 0.1294, 0.6504], ["N", 0.6859, 0.0846, 0.9066], ["O", 0.5127, 0.3653, 0.7464], ["O", 0.6679, 0.835, 0.9618], ["O", 0.3163, 0.4308, 0.753], ["Al", 0.0327, 0.6521, 0.7385], ["O", 0.0171, 0.2206, 0.7448], ["Hf", 0.3179, 0.8272, 0.7704], ["Al", 0.6933, 0.4031, 0.745], ["Al", 0.5102, 0.7255, 0.8717], ["Hf", 0.2036, 0.6718, 0.9324], ["O", 0.512, 0.8849, 0.8631], ["Al", 0.6581, 0.9996, 0.6659], ["Hf", 0.7927, 0.6166, 0.6874], ["O", 0.5045, 0.5354, 0.9594], ["O", 0.5215, 0.7602, 0.9102], ["O", 0.3847, 0.6044, 0.7054], ["O", 0.1991, 0.7757, 0.8473], ["O", 0.4509, 0.4473, 0.6486], ["O", 0.7948, 0.2195, 0.7091], ["Al", 0.3752, 0.1958, 0.8912], ["Al", 0.7308, 0.1818, 0.7924], ["N", 0.0962, 0.118, 0.7991], ["Hf", 0.5435, 0.4108, 0.9331], ["Hf", 0.6271, 0.0679, 0.7342], ["O", 0.499, 0.9852, 0.6501], ["N", 0.9378, 0.9113, 0.7566], ["O", 0.3457, 0.1802, 0.962], ["N", 0.6335, 0.6778, 0.7603]]}, "definitions": "The barrier for holes is the channel's valence edge less the insulator's, and that for electrons is the insulator's conduction edge less the channel's. By our own rule, the glass's valence edge passes over one filled level for every 20 anions, which in oxides usually puts it 0.2 to 0.7 eV under the highest, and with nitrogen can put it further. Its conduction edge passes over up to as many empty levels that are spread over fewer than ten atoms.", "run_times": ["r²SCAN and HSE06 on the channel's crystal (4 atoms): 11 s on 16 vCPUs (Intel Xeon).", "melt, quench and vibrations of the glass with PET-MAD, 6 runs (114 atoms): 3,104 to 4,281 s each on 4 vCPUs (AMD EPYC).", "r²SCAN relaxation of the glass in the DFT code, 6 runs (114 atoms): 205 to 747 s each on 16 vCPUs (Intel Xeon).", "levels of the glass in the DFT code, once with HSE06 and twice with dielectric-dependent PBE0, 6 runs (114 atoms): 409 to 640 s each on 16 vCPUs (AMD EPYC).", "melt and quench of the insulator on the channel with PET-MAD, 10 runs (295 atoms): 1,463 to 2,541 s each on 16 vCPUs (AMD EPYC).", "r²SCAN relaxation of the stack in the DFT code, 10 runs (385 atoms): 346 to 1,913 s each on 16 vCPUs (AMD EPYC, Intel Xeon)."]}